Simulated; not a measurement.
{"formula": "Y6Sn2SbSe3", "space_group": "C2/m", "property": "electric field gradients and quadrupole couplings", "method": {"name": "r²SCAN+rVV10", "program": "dft", "known_error": "In our tests on 74 crystals, 83 quadrupole couplings of various elements lay typically 10% from the measured ones, and within 25% four times in five, though small ones can be far off."}, "notes": ["The gradients are for atoms at rest. Vzz is the tensor's principal value of largest size. A coupling is the size of eQVzz/h, for the isotope's tabulated quadrupole moment Q (Stone, IAEA, INDC(NDS)-0833, 2021). A site's number counts its element's sites in the structure's order.", "Spin–orbit coupling is left out, which can move the gradients at and beside Sn and Sb. In our tests it moved some heavy elements' by next to nothing, and Bi's in Bi₂Se₃ by over half."], "caution": "Some of these results are doubtful; see the notes after them.", "values": {"sites": {"Y1": {"Vzz_1e21_V_per_m2": 1.05, "asymmetry": 0.02}, "Y2": {"Vzz_1e21_V_per_m2": 1.78, "asymmetry": 0.48}, "Y3": {"Vzz_1e21_V_per_m2": -1.64, "asymmetry": 0.41}, "Sn": {"Vzz_1e21_V_per_m2": null}, "Sb": {"Vzz_1e21_V_per_m2": 2.7, "asymmetry": 0.33, "Vzz_axis": "at 53° to its shortest bond (to Y)", "isotope": "121Sb", "quadrupole_coupling_size_MHz": 35.4, "highest_NQR_line_MHz": 10.4}, "Se1": {"Vzz_1e21_V_per_m2": -3.98, "asymmetry": 0.04}, "Se2": {"Vzz_1e21_V_per_m2": -4.27, "asymmetry": 0.02}}}, "structure": {"cell": {"a": 18.461, "b": 4.242, "c": 8.466, "beta": 103.04}, "sites": [["Y", "4i", 0.1657, 0, 0.5857], ["Y", "4i", 0.1687, 0, 0.0833], ["Y", "4i", 0.4992, 0, 0.7448], ["Sn", "4i", 0.3331, 0, 0.6666], ["Sb", "2a", 0, 0, 0], ["Se", "2c", 0, 0, 0.5], ["Se", "4i", 0.3347, 0, 0.1663]], "relaxed_in": "r²SCAN+rVV10", "starting_structure": "a calculated one from the Alexandria database"}, "ground_state": {"method": "r²SCAN+rVV10", "program": "dft", "energy_above_hull_meV_per_atom": 23, "magnetic_order": "none"}, "notes_on_the_results": {"notes": ["In 10²¹ V/m², Vzz comes out as +0.31 (asymmetry 0.63) at Sn. That isn't given as a value, since it changes much with the k-points.", "At Sb, a coarser mesh of k-points changes the gradient by 7%.", "By Löwdin's projections, Sb's p orbital along the axis of Vzz holds 1.34 electrons, and the two across it 1.32 each on average. These counts move charge from anions to cations, so they compare only between sites with like neighbours, and to about 0.03 electron. In our tests an imbalance of under 0.2 electron followed the gradient poorly.", "At Y1, Y2, Y3, Se1 and Se2, a coarser mesh of k-points may change the gradient by up to a quarter, or by 0.04 × 10²¹ V/m² where it is small."]}, "run_times": {"this_property": ["r²SCAN+rVV10 single point with electric field gradients, 2 runs (12 atoms): 20 s (288 k-points) and 30 s (648 k-points) on 16 vCPUs (AMD EPYC).", "r²SCAN+rVV10 single point (12 atoms, 288 k-points): 17 s on 16 vCPUs (AMD EPYC).", "Together these used 18 vCPU-minutes."]}}